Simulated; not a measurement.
{"formula": "K3Na3ZnF8", "space_group": "R-3m", "property": "Bader charges", "method": {"name": "r²SCAN, with Bader's analysis of the density", "program": "our DFT code", "known_error": "In our tests on over 100 crystals, our DFT code's and VASP's mean charges of an element differed by 0.01 e in the median, and by about 0.3 e at most, in perchlorates, where our DFT code's match a calculation with all the electrons."}, "notes": ["A Bader charge is not an oxidation state: in a salt it's usually smaller, and in an alloy it also counts how the atoms share the space.", "Our own script averages the atoms' charges, and gives any maximum of the density on a bond between two like atoms of a non-metal or metalloid to those atoms.", "The remaining notes are on the crystal's structure and ground state.", "The gap of a halide in r²SCAN is typically 25 to 35% too narrow, by our tests."], "structure": {"cell": {"a": 6.723, "c": 17.888}, "sites": [["K", "9d", 0.5, 0, 0.5], ["Na", "9e", 0.5, 0, 0], ["Zn", "3a", 0, 0, 0], ["F", "6c", 0, 0, 0.2626], ["F", "18h", 0.1474, 0.8526, 0.0636]], "relaxed_in": "r²SCAN", "starting_structure": "a calculated one from the Alexandria database"}, "values": {"mean_charges_e": {"K": 0.87, "Na": 0.9, "Zn": 1.48, "F": -0.85}, "mean_basin_volumes_Å3": {"K": 18.3, "Na": 8.4, "Zn": 8.8, "F": 16.6}}, "ground_state": {"method": "r²SCAN", "program": "our DFT code", "energy_above_hull_meV_per_atom": 48, "magnetic_order": "none"}, "notes_on_the_results": {"notes": ["The basins leave out 5% of the cell, where the density is under 0.001 electrons per bohr³."]}, "run_times": {"this_property": ["Our DFT code, r²SCAN single point with Bader charges (15 atoms, 196 k-points): 30 s on 4 vCPUs (Intel Xeon)."]}}